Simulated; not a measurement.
{"formula": "Ba2Sr3Ag2", "space_group": "C2/m", "property": "magnetic ground state among collinear orders", "method": {"name": "r²SCAN", "program": "dft", "known_error": "On metals with no moment on V to Ni or in an f shell in our tests, it told rightly whether a magnet has a net moment or is an antiferromagnet in 4 of 7, gave moments to 7 of 18 that have no magnetic order, and made weak magnets' moments several times too large. Its competing phases and elements may have used any of our builds. Put on one zero, their energies agreed within 0.13 meV per atom in nine of ten, but about one magnetic run in fifty ended in another state."}, "notes": ["The moments are spins alone, and a site's is that within a sphere whose radius is about 0.4 of its atom's shortest bond.", "r²SCAN can give a metal moments that are too large, or that the real one lacks, and can choose the wrong order."], "caution": "Some of these results are doubtful; see the notes after them.", "values": {"magnetic_order": "ferromagnetic", "kind_of_order_is_decided_in_this_method": false, "net_moment_μB_per_formula_unit": 0.48, "magnetisation_T": 0.018, "site_moments_μB": {"Ba": 0.04}, "spin_polarisation_at_fermi_level_percent": -20, "list_of_orders": [{"order": "parallel spins", "energy_meV_per_magnetic_atom": 0}, {"order": "no moments", "energy_meV_per_magnetic_atom": 29}]}, "structure": {"cell": {"a": 14.48, "b": 4.484, "c": 10.8, "beta": 117.74}, "sites": [["Ba", "4i", 0.3321, 0, 0.1995], ["Sr", "2a", 0, 0, 0], ["Sr", "4i", 0.1209, 0, 0.4288], ["Ag", "4i", 0.3361, 0, 0.7633]], "relaxed_in": "r²SCAN", "starting_structure": "a calculated one from the Alexandria database"}, "ground_state": {"method": "r²SCAN", "program": "dft", "energy_above_hull_meV_per_atom": 22}, "notes_on_the_results": {"notes": ["By their coarse meshes of k-points, the list's energies can be several meV off.", "The polarisation is averaged over about 0.1 eV, and is negative since it favours the minority spin.", "The magnetic order is undecided, since no order with opposed spins was tried. The values are for parallel spins.", "This is the lowest state found from two collinear starts. The list's distances and energies, per magnetic atom, are from rougher runs with fewer k-points, on the structure relaxed from parallel spins. With the two compared states relaxed and with the full k-points, the best other state lies 28 meV per magnetic atom higher. Most of the moment lies outside the spheres of the atoms that count as magnetic, so these energies aren't couplings between those atoms' spins. The atoms that count as magnetic here are all of the Ba and 1/3 of the Sr."]}}